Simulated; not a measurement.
{"reaction": "[RuF₂(OH)₃(H₂O)]⁻ + H⁺ + e⁻ ⇌ [RuF₂(OH)₂(H₂O)₂]⁻", "what": "Reduction of Ru(IV) with 2 × fluoride, at a net charge of −1, to Ru(III), with a proton for each electron", "ligand": {"name": "fluoride", "as_a_neutral_molecule": "HF", "SMILES_without_its_movable_protons,_and_with_its_donors_numbered": "[F-:1]"}, "about": "An equilibrium in water at 25 °C and infinite dilution, of the sort that decides what wet etches, cleans and polishes dissolve and keep in solution. A complex here has one central atom, and is given in its lowest form found, with whatever number of bound waters that has. Ions and ligands are crossed to fill series, so many of these species would really precipitate, polymerise or react further, or form too slowly to be seen, and none of that is considered.", "series": ["Reduction of M(IV) with 2 × fluoride, at a net charge of −1, to M(III), with a proton for each electron", "Reduction of Ru(IV) with 2 × L, at a net charge of −1, to Ru(III), with a proton for each electron", "Reduction of Ru(IV) with n × fluoride, at a net charge of −1, to Ru(III), with a proton for each electron", "Reduction of Ru(IV) with 2 × fluoride, at a net charge of q, to Ru(III), with a proton for each electron"], "method": {"solvent": "There are two models of the water, both inside a continuum. The fuller one gives each solute 12 explicit outer waters, beyond any that are bound to its centre. The other has no outer waters. The continuum has no hydrogen bonds, and hydrates small or highly charged ions too weakly, so without outer waters a reaction that neutralises charge is often too favourable by many powers of ten.", "structures": "The learned potential OrbMol-v2, with a cheap continuum and corrections from DFT, searched the number of bound waters, the donors, the protons' places, the shape and the conformation. The lowest forms were then relaxed in B3LYP-D4 by PySCF, in C-PCM water with SMD's radii, with def2-SVP on H to F, def2-TZVP on heavier atoms (less the main groups' f functions), and diffuse functions on N, chalcogens and halogens. They were ranked by their free energy in ωB97M-V, the main method, less 8 kJ/mol for each bound water, which is our estimate of its gain from outer waters. The lowest was given outer waters, as were any close second and any likely form with one or two more bound waters, which may last only among outer ones. The lowest of those was then taken, by that method and the potential's vibrations, or by DFT's own where those were in doubt. It's used in every method. The model with no outer waters uses the form from which that cluster was begun, which needn't be its own lowest. Except under its clusters, a species is described below as it is with no outer waters.", "outer_waters": "The learned potential searched about 250 arrangements of the outer waters on that form, and B3LYP-D4 relaxed the whole of the likeliest cluster in which the solute keeps its protons and ligands. Its vibrations are from one-sided differences of DFT's forces, less the potential's estimate of their anharmonic error. A solute X has the chemical potential of X(H₂O)₁₂, less that of (H₂O)₁₂ at a twelfth of the liquid's concentration. One minimum so stands for the liquid's many arrangements. Bound waters may come off as it relaxes, which leaves more than 12 outer ones, and those further ones are subtracted at water's own chemical potential. The solute's conformation isn't searched again among the waters, so it may keep an inner hydrogen bond that they would really open. A free ligand, or an ion with only water's ligands, usually has the mean of two or three independent searches. Any CCSD(T) value with outer waters is ωB97M-V's, plus what CCSD(T) changes in the reaction without them, in which each proton is for this counted as H₃O⁺ less H₂O. There is none if a species has another form among the waters.", "free_energies": "All methods share the terms for nuclear motion: a rigid rotor with B3LYP-D4's unscaled harmonic vibrations, from differences of its forces, with Grimme's free-rotor entropy for modes under about 100 cm⁻¹. Small imaginary wavenumbers, which waters' nearly free turns often give, count as real. The terms include the spin's multiplicity and the symmetry number, which for a complex and its clusters is that of its donors on the nearest ideal polyhedron, halved if it's chiral and its ligand isn't. A linear complex has the whole molecule's, if that is larger. Other forms, conformers and orbital degeneracy aren't counted. Solutes are at 1 mol/L, and water is the pure liquid.", "stand_ins": "So it searched again, with a closed-shell element standing in for the centre, for the forms and outer waters of [RuF₂(OH)₃(H₂O)]⁻, and for the forms and outer waters of [RuF₂(OH)₂(H₂O)₂]⁻. DFT relaxed both results with the real element, and the second was taken if it was clearly lower or a new form.", "energies": "Final energies are single points by PySCF, in the def2-TZVPD basis with density fitting, in SMD's continuum of water at 25 °C, with SMD18's radii for Br and I and at least 2 Å for each metal. Elements past Kr have def2's scalar-relativistic core potentials, and there is no other relativity, no spin–orbit coupling and no counterpoise correction. The second continuum is C-PCM, with 1.2 times the van der Waals radii (1.32 Å for H, and at least 2.4 Å for metals) and no surface tensions. The values in a vacuum are on the same structures. There most ions with two or more negative charges don't bind their last electrons, which only the basis holds in. Open shells are unrestricted. Several fillings of the centre's open shell were tried where its levels lie close.", "water": "With outer waters, a water molecule's chemical potential is the step from (H₂O)₁₂ to (H₂O)₁₃, by the means of about 16 searches of each. Without them, it's that of one molecule in the continuum, at 55.34 mol/L.", "electrons": "The electron is at the standard hydrogen electrode, with H₂ gas at 1 bar calculated in the same method.", "properties": "Charges, spins and Wiberg's bond orders are of ωB97M-V's orbitals in SMD, in intrinsic atomic orbitals that are built on the free atoms' Hartree–Fock orbitals. The frontier levels are that calculation's too, where the lowest empty one is often a diffuse state, and the dipole is about the centre of mass.", "tests": "Of 464 species that were searched again with twice the starts, 13 came out over 14 kJ/mol lower with outer waters, which is 2.5 powers of ten in a constant, and 13 as much higher. The largest fall was 25 kJ/mol. Of 925 searches of outer waters on ions that had several, 1 ended over 25 kJ/mol above their middle one, or the lower of two. Such a stray is left out, but wouldn't be noticed in a complex with a ligand, which nearly always has only one. In 189 reactions with no outer waters, ωB97M-V/def2-QZVPPD was 2.9 kJ/mol from the main method on average (4.2% of their free energies' mean size). In 189 reactions with no outer waters, ωB97M-V by Psi4 was 0.9 kJ/mol from the main method on average (1.3% of their free energies' mean size).", "runs": "The runs below include those on rival forms, whose warnings needn't apply to the forms that are used."}, "results": [{"model": "with 12 outer waters", "equation": "[RuF₂(OH)₃(H₂O)]⁻ + H⁺ + e⁻ ⇌ [RuF₂(OH)₂(H₂O)₂]⁻", "known_error": "Against 76 potentials that were measured, or follow from measured constants, ωB97M-V's values with 12 outer waters were 0.20 V off on average (34% of their mean size), with a mean error of +0.12. The other methods' average misses were: PBE0-D3(BJ) 0.19, r²SCAN-D4 0.31, CCSD(T) 0.08 (on 12). Between like-charged cases that differ only in the ion or the ligand, the 104 changes were off by 35% of their measured mean size, and 96% of the 83 of 0.2 V or more had the right sign. Within one oxidation state, the 46 changes were off by 14% of their measured mean size, and 100% of the 35 of 0.2 V or more had the right sign. The check of ωB97M-V, whose marks were 0.3 V, 50% and 85%, was passed. For the 6 with this case's charges, the mean error was +0.17, with a standard deviation of 0.39. Too few have this ion or this ligand to give an error for those.", "scatter": "Independent searches of one solute's outer waters scatter by about 6 kJ/mol, which here is a standard deviation of about 0.08 in the value.", "standard potential against the hydrogen electrode, in V": {"ωB97M-V": 0.94, "PBE0-D3(BJ)": 0.65, "r²SCAN-D4": 0.2}, "agreement": "The 3 methods agree in sign, and span 0.74, or 79% of ωB97M-V's value. They share the structures and the model of the water, whose errors aren't in that spread."}, {"model": "with no outer waters", "equation": "[RuF₂(OH)₃(H₂O)]⁻ + H⁺ + e⁻ ⇌ [RuF₂(OH)₂(H₂O)₂]⁻", "known_error": "Against 76 potentials that were measured, or follow from measured constants, ωB97M-V's values with no outer waters were 0.47 V off on average (83% of their mean size), with a mean error of +0.43. The other methods' average misses were: PBE0-D3(BJ) 0.36, r²SCAN-D4 0.27, LC-ωPBE-D3(BJ) 0.44, CCSD(T) 0.29 (on 12). Between like-charged cases that differ only in the ion or the ligand, the 104 changes were off by 29% of their measured mean size, and 99% of the 83 of 0.2 V or more had the right sign. Within one oxidation state, the 46 changes were off by 18% of their measured mean size, and 100% of the 35 of 0.2 V or more had the right sign. The check of ωB97M-V, whose marks were 0.3 V, 50% and 85%, was missed. For the 6 with this case's charges, the mean error was +0.29, with a standard deviation of 0.45. Too few have this ion or this ligand to give an error for those.", "standard potential against the hydrogen electrode, in V": {"ωB97M-V": 0.48, "PBE0-D3(BJ)": 0.13, "r²SCAN-D4": -0.31, "LC-ωPBE-D3(BJ)": 0.34}, "agreement": "The 4 methods differ in sign, and span 0.79, or 165% of ωB97M-V's value. They share the structures and the model of the water, whose errors aren't in that spread.", "in_another_continuum": {"ωB97M-V in C-PCM": 0.35}}], "change_per_unit_of_pH_V": -0.059, "free_energy's_parts_kJ_per_mol, with H₂ as the reductant": {"ωB97M-V energy in a vacuum": -19.2, "ωB97M-V SMD solvation": -59.2, "B3LYP-D4 nuclear motion, with spin and symmetry": 32.5, "total with no outer waters": -45.9, "ωB97M-V change to the model with outer waters": -44.5, "total with 12 outer waters": -90.5}, "species": [{"species": "[RuF₂(OH)₃(H₂O)]⁻", "spin": "triplet", "spins_tried": ["triplet", "singlet"], "ωB97M-V_⟨S²⟩": 2.009, "coordination_number": 6, "shape": "octahedral", "opposite_each_other": ["F and OH", "F and OH", "H₂O and OH"], "bonds_to_the_centre": [{"donor": "F", "B3LYP-D4_lengths_Å": [1.962, 2.009], "ωB97M-V_bond_orders": [0.44, 0.37]}, {"donor": "OH", "B3LYP-D4_lengths_Å": [1.926, 1.933, 1.947], "ωB97M-V_bond_orders": [0.69, 0.69, 0.66]}, {"donor": "H₂O", "B3LYP-D4_lengths_Å": [2.166], "ωB97M-V_bond_orders": [0.24]}], "ωB97M-V_charges_e": {"Ru": 1.73, "F, on average": -0.7, "OH, on average": -0.5, "H₂O": 0.16}, "ωB97M-V_spin_on_the_centre": 1.65, "most_positive_proton": {"on": "O", "ωB97M-V_charge_e": 0.439, "B3LYP-D4_bond_length_Å": 0.973}, "ωB97M-V_levels_eV": {"highest filled": -9.23, "lowest empty": -0.481}, "ωB97M-V_dipole_D": 7.25, "ωB97M-V_SMD_solvation_energy_kJ_per_mol": -338.6, "B3LYP-D4_zero_point_energy_kJ_per_mol": 180.7, "symmetry_number": 1, "searched": {"relaxations by the learned potential": 528, "constitutions ranked by DFT": 29, "forms that DFT began to relax": 27}, "other_forms": [{"form": "[RuF₂(OH)₃]⁻", "spin": "singlet", "shape": "trigonal bipyramidal", "donors": {"F": 2, "OH": 3}, "free_energy_above_it_with_no_outer_waters_kJ_per_mol": {"ωB97M-V": 16.8, "PBE0-D3(BJ)": 21.6, "r²SCAN-D4": 35.5, "LC-ωPBE-D3(BJ)": 27.4}}], "B3LYP-D4_harmonic_wavenumbers_cm⁻¹": "99 131 172 184 196 208 223 236 241 249 265 335 342 370 448 470 532 546 570 611 701 835 927 950 1588 3728 3739 3746 3764 3802", "B3LYP-D4_atoms_Å": "Ru 0.000 0.000 0.000; F -0.130 -0.608 1.911; F 0.442 -1.845 -0.501; O 1.870 0.432 0.228; O 0.086 0.598 -1.851; O -2.052 -0.594 -0.358; O -0.637 1.716 0.599; H 2.107 0.240 1.151; H -0.625 2.360 -0.128; H -2.478 -0.103 -1.081; H 0.982 0.917 -2.049; H -2.634 -0.484 0.413", "its_clusters_with_outer_waters": [{"hydrogen_bonds_given_to_the_outer_waters": 5, "hydrogen_bonds_taken_from_them": 9, "ωB97M-V_charge_on_them_e": -0.26, "B3LYP-D4_bonds_to_the_centre_Å": {"F": [1.96, 2.042], "OH": [1.923, 1.954, 1.962], "H₂O": [2.082]}, "ωB97M-V_chemical_potential_less_that_with_no_outer_waters_kJ_per_mol": -24.6}], "the_first_cluster's_B3LYP-D4_atoms_Å": "Ru 0.000 0.000 0.000; F 0.053 0.103 2.039; F -0.023 -1.946 0.236; O 1.950 0.028 -0.114; O -0.053 -0.238 -1.947; O -2.080 -0.049 0.069; O -0.100 1.919 -0.068; H 2.354 0.072 0.780; H 0.722 2.316 -0.435; H -2.569 0.268 -0.754; H 0.811 -0.585 -2.252; H -2.511 0.423 0.836; O -2.058 -3.655 -3.306; H -1.890 -4.072 -4.165; H -2.062 -2.683 -3.491; O 2.364 2.440 -1.329; H 3.057 2.979 -0.920; H 2.445 1.540 -0.928; O -1.756 3.086 -1.962; H -1.295 2.728 -1.168; H -1.087 2.906 -2.659; O -3.254 1.327 2.050; H -2.661 2.125 2.050; H -4.138 1.645 1.814; O -3.378 0.864 -2.034; H -3.010 0.277 -2.733; H -2.869 1.709 -2.116; O -1.369 3.256 1.917; H -0.859 2.818 1.188; H -1.649 4.109 1.553; O -1.982 -0.930 -3.610; H -1.225 -0.692 -2.998; H -1.705 -0.638 -4.492; O -1.988 -0.640 3.637; H -2.634 -0.016 3.254; H -1.188 -0.456 3.097; O 0.426 2.067 -3.424; H 0.180 1.239 -2.948; H 1.165 2.401 -2.881; O 2.637 -1.155 -2.428; H 2.595 -0.753 -1.526; H 3.111 -0.504 -2.967; O 2.630 0.178 2.650; H 1.645 0.195 2.612; H 2.887 1.075 2.910; O 0.207 -3.908 -1.652; H 0.123 -3.180 -1.003; H -0.584 -3.824 -2.228"}, {"species": "[RuF₂(OH)₂(H₂O)₂]⁻", "spin": "doublet", "spins_tried": ["doublet", "quartet"], "ωB97M-V_⟨S²⟩": 0.752, "coordination_number": 6, "shape": "octahedral", "opposite_each_other": ["F and F", "H₂O and H₂O", "OH and OH"], "bonds_to_the_centre": [{"donor": "F", "B3LYP-D4_lengths_Å": [2.014, 2.014], "ωB97M-V_bond_orders": [0.4, 0.4]}, {"donor": "OH", "B3LYP-D4_lengths_Å": [2.016, 2.017], "ωB97M-V_bond_orders": [0.52, 0.52]}, {"donor": "H₂O", "B3LYP-D4_lengths_Å": [2.124, 2.124], "ωB97M-V_bond_orders": [0.29, 0.29]}], "ωB97M-V_charges_e": {"Ru": 1.4, "F, on average": -0.73, "H₂O, on average": 0.17, "OH, on average": -0.64}, "ωB97M-V_spin_on_the_centre": 0.87, "most_positive_proton": {"on": "O", "ωB97M-V_charge_e": 0.434, "B3LYP-D4_bond_length_Å": 0.973}, "ωB97M-V_levels_eV": {"highest filled": -8.167, "lowest empty": 0.775}, "ωB97M-V_dipole_D": 0.03, "ωB97M-V_SMD_solvation_energy_kJ_per_mol": -397.8, "B3LYP-D4_zero_point_energy_kJ_per_mol": 210.1, "symmetry_number": 4, "searched": {"relaxations by the learned potential": 528, "constitutions ranked by DFT": 27, "forms that DFT began to relax": 27}, "other_forms": [{"form": "[RuF₂(OH)₂]⁻", "spin": "quartet", "shape": "square planar", "donors": {"F": 2, "OH": 2}, "free_energy_above_it_with_no_outer_waters_kJ_per_mol": {"ωB97M-V": 4.4, "PBE0-D3(BJ)": -29.6, "r²SCAN-D4": -41.8, "LC-ωPBE-D3(BJ)": -16.2}}], "B3LYP-D4_harmonic_wavenumbers_cm⁻¹": "107 115 121 145 163 165 188 215 216 223 228 252 351 387 399 434 436 456 519 581 599 673 724 807 858 1595 1596 3719 3721 3778 3780 3788 3789", "B3LYP-D4_atoms_Å": "Ru 0.000 0.000 0.000; F -1.265 1.346 0.801; F 1.261 -1.348 -0.805; O -1.507 -0.690 -1.328; O -0.536 -1.344 1.404; O 1.510 0.689 1.326; O 0.536 1.345 -1.403; H -1.228 -1.513 -1.767; H 1.265 1.901 -1.088; H -1.260 -1.904 1.087; H 1.240 1.518 1.759; H 1.657 0.063 2.057; H -1.659 -0.059 -2.053", "its_clusters_with_outer_waters": [{"hydrogen_bonds_given_to_the_outer_waters": 4, "hydrogen_bonds_taken_from_them": 7, "ωB97M-V_charge_on_them_e": -0.27, "B3LYP-D4_bonds_to_the_centre_Å": {"F": [1.998, 2.04], "OH": [2.018, 2.019], "H₂O": [2.106, 2.119]}, "ωB97M-V_chemical_potential_less_that_with_no_outer_waters_kJ_per_mol": -69.1}], "the_first_cluster's_B3LYP-D4_atoms_Å": "Ru 0.000 0.000 0.000; F -1.082 1.675 -0.132; F 1.111 -1.708 0.111; O -1.345 -0.937 -1.342; O -1.155 -0.685 1.507; O 1.324 0.947 1.335; O 1.184 0.641 -1.503; H -0.904 -1.716 -1.760; H 1.988 1.042 -1.138; H -1.938 -1.128 1.144; H 0.877 1.663 1.864; H 1.713 0.331 2.024; H -1.641 -0.346 -2.092; O 0.358 -2.949 -2.125; H 0.722 -2.686 -1.248; H 0.845 -2.358 -2.753; O 0.053 -2.220 3.313; H 0.188 -3.098 2.928; H -0.419 -1.692 2.604; O -2.144 0.696 -3.300; H -2.225 0.246 -4.154; H -1.363 1.304 -3.394; O 0.648 -5.622 -2.702; H 0.531 -4.664 -2.494; H -0.254 -5.967 -2.786; O 0.051 2.274 -3.250; H 0.602 2.250 -4.046; H 0.524 1.691 -2.583; O 2.297 -0.631 3.234; H 1.570 -1.296 3.310; H 3.082 -1.117 2.887; O 3.678 -1.457 -0.444; H 3.819 -0.552 -0.760; H 2.706 -1.511 -0.268; O -1.943 1.024 3.342; H -1.643 0.322 2.683; H -2.052 0.572 4.191; O 1.676 -1.007 -3.530; H 1.168 -0.656 -4.276; H 1.513 -0.362 -2.780; O -3.360 2.188 1.165; H -2.551 2.002 0.635; H -3.112 1.856 2.049; O 4.512 -1.875 2.127; H 4.305 -1.697 1.174; H 5.322 -1.374 2.308; O 0.060 2.786 2.856; H -0.679 2.200 3.160; H 0.575 2.981 3.654"}], "run_times": ["a search by a learned potential (OrbMol-v2, with a cheap continuum), with single points and forces by B3LYP-D4 in C-PCM water in PySCF, 4 runs (12 to 16 atoms): 135 to 232 s each on 8 vCPUs (AMD EPYC).", "relaxation of the likeliest forms by B3LYP-D4 in C-PCM water, in PySCF, 8 runs (10 to 16 atoms): 132 to 785 s each on 8 vCPUs (AMD EPYC, Intel Xeon).", "a search by a learned potential (OrbMol-v2, with a cheap continuum and a closed-shell stand-in for the centre), with single points and forces by B3LYP-D4 in C-PCM water in PySCF, 4 runs (12 to 13 atoms): 119 to 261 s each on 8 vCPUs (AMD EPYC, Intel Xeon).", "a search by a learned potential (OrbMol-v2, with a cheap continuum), with single points by B3LYP-D4 in C-PCM water in PySCF (3 atoms): 18 s on 8 vCPUs (AMD EPYC).", "relaxation of the likeliest forms by B3LYP-D4 in C-PCM water, in PySCF (3 atoms): 17 s on 4 vCPUs (AMD EPYC).", "vibrations by B3LYP-D4 in C-PCM water, in PySCF, 4 runs (2 to 9 atoms): 5 to 130 s each on 4 vCPUs (AMD EPYC).", "def2-TZVPD single points in PySCF, in four functionals in SMD water, and in ωB97M-V also in C-PCM and a vacuum, 18 runs (2 to 13 atoms): 5 to 479 s each on 4 vCPUs (AMD EPYC, Intel Xeon).", "vibrations by B3LYP-D4 in C-PCM water, in PySCF, 2 runs (12 to 13 atoms): 105 to 125 s each on 16 vCPUs (AMD EPYC).", "a search of outer waters by a learned potential (OrbMol-v2, with a cheap continuum), 2 runs (48 to 49 atoms): 511 to 842 s each on 32 vCPUs (AMD EPYC, Intel Xeon).", "relaxation with outer waters by B3LYP-D4 in C-PCM water, in PySCF, 4 runs (48 to 49 atoms): 772 to 1,216 s each on 16 vCPUs (AMD EPYC).", "a search of outer waters by a learned potential (OrbMol-v2, with a cheap continuum), with a closed-shell stand-in for the centre, 2 runs (48 to 49 atoms): 1,026 to 1,041 s each on 32 vCPUs (AMD EPYC).", "vibrations with outer waters by B3LYP-D4 in C-PCM water, in PySCF, 5 runs (48 to 49 atoms): 1,144 to 2,146 s each on 32 vCPUs (AMD EPYC, Intel Xeon).", "def2-TZVPD single points in PySCF, in three functionals in SMD water, 2 runs (48 to 49 atoms): 1,395 to 1,619 s each on 16 vCPUs (AMD EPYC, Intel Xeon).", "relaxation by B3LYP-D4 in C-PCM water, in PySCF (2 atoms): 17 s on 4 vCPUs (AMD EPYC)."]}